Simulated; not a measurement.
{"material": "amorphous Ta₀.₇Si₀.₃O₂.₃₅ on InGaAs₂", "family": "amorphous insulators on silicon, germanium and other cubic channels", "design": {"channel": "InGaAs2", "host": "Ta", "guest": "Si", "share": 0.3, "nitrogen": 0}, "what": "one periodic stack of amorphous Ta₀.₇Si₀.₃O₂.₃₅ and InGaAs₂(001), with two interfaces", "formula": "Ga24In24Ta30As40O113Si13", "method": "A stack is periodic, with two abrupt interfaces on InGaAs₂(001), and has no native oxide, interlayer, hydrogen or fixed charge. Both of the channel's faces end in Ga and In. The insulator has just enough extra anions to take the electrons of the faces' cut bonds. The channel is an unstrained, ordered cell of eight atoms, and not a random alloy. The insulator was melted and quenched between the faces by the learned potential PET-MAD, with every mass set to 25 u, under restraints that keep the channel whole, its back bonds free of anions, the anions apart and the film unpolarised. Then r²SCAN relaxed it for up to about eight steps at one k-point, with the channel's inner planes held, and lined up the two sides by the potentials at their atoms. The insulator's edges are medians over 6 cells of the glass alone, which PET-MAD quenched and r²SCAN relaxed. They are from PBE0 with 1/ε∞ of exact exchange, in one snapshot of PET-MAD's zero-point and 300 K vibrations. The channel's edges are HSE06's at r²SCAN's lattice, with the valence edge raised as spin–orbit coupling raises r²SCAN's. The code is our DFT code, but for the channel's lattice and spin–orbit shift and the glass's ε∞, which are VASP's.", "check_against_measurements": {"summary": "This method failed its check, against internal photoemission from one group on 12 channels and photoemission from seven groups on silicon. Between channels, a change in the insulator's conduction edge over the channel's valence edge was 0.68 eV off (root mean square), where 0.5 was allowed and predicting no change gives 0.70. A change of insulator was 0.69 eV off for electrons, against 0.64, and 0.87 for holes, against 0.92. Without silica, both were about twice as far off as predicting no change. Against internal photoemission, the conduction edges of insulators other than silica lay 0.5 eV too low on silicon, on average, and 0.5 eV too high on germanium. Barriers for holes were 0.7 eV too high on average, and Al₂O₃'s and HfO₂'s on silicon 0.9 to 2.3 eV too high. Nine of the alloy channels weren't compared, SiGe among them. The channel's gap, which the barrier for electrons subtracts, is unchecked, as are the density, the permittivity and the bonds.", "properties": {}}, "caveats": ["The potential feels no long-range field, and it sets where the ions near the interface end up, and so the interface's dipole. Melting eight pairs again in r²SCAN moved their mean barriers by up to 0.7 eV, and the standard errors leave that out.", "A stack has a gap if r²SCAN gives it over 0.3 eV at its one k-point. The others are averaged in, and the mean is unsound if they are the majority.", "By our own rule, a cell is partly crystallised if its cations' strongest Bragg peak is over half a perfect crystal's. Glassy ones have 0.15 to 0.4 of it, and some lie between.", "The hybrid's gaps of these glasses can miss those of real films by about 2 eV either way. Silica's is 9.9 eV against a measured 8.9 (Afanas'ev and Stesmans, 2000)."], "this_stack": {"electron_barrier_ev": 2.443, "hole_barrier_ev": 3.224, "r2scan_gap_at_one_k_point_ev": 1.474}, "mean_of_all_stacks": {"electron_barrier_ev": 2.303, "hole_barrier_ev": 3.362, "percent_with_a_gap": 100.0}, "partly_crystallised": false, "strongest_bragg_peak_of_the_cations": 0.193, "mean_atom_of_the_channel_faces": {"bonds_to_insulator_anions": 2.062, "bonds_to_insulator_cations": 0.062, "bonds_along_the_face": 0.0, "share_with_under_four_bonds": 0.0}, "largest_force_left_ev_angstrom": 0.09, "quench_ps": 13.8, "structure_from_learned_potential": {"lattice_angstrom": [[11.782, 0.0, 0.0], [0.0, 11.782, 0.0], [0.0, 0.0, 33.469]], "sites_fractional": [["Ga", 0.9812, 0.0196, 0.4369], ["In", 0.2552, 0.2647, 0.4295], ["Ga", 0.007, 0.5348, 0.4333], ["In", 0.2553, 0.7781, 0.439], ["Ga", 0.4845, 0.0022, 0.4451], ["In", 0.7022, 0.2263, 0.4484], ["Ga", 0.482, 0.486, 0.4303], ["In", 0.786, 0.7902, 0.4423], ["As", 0.1084, 0.3855, 0.3931], ["As", 0.3869, 0.1233, 0.3948], ["As", 0.1044, 0.885, 0.3968], ["As", 0.3789, 0.6366, 0.3954], ["As", 0.6137, 0.3667, 0.3949], ["As", 0.862, 0.1401, 0.397], ["As", 0.6122, 0.8781, 0.4026], ["As", 0.8844, 0.6488, 0.3919], ["Ga", 0.9952, 0.2523, 0.3524], ["In", 0.2476, 0.9999, 0.3521], ["Ga", 0.0054, 0.7561, 0.3495], ["In", 0.2507, 0.5035, 0.3511], ["Ga", 0.5006, 0.2484, 0.3504], ["In", 0.7449, 0.9983, 0.3534], ["Ga", 0.5042, 0.753, 0.353], ["In", 0.7532, 0.5029, 0.3536], ["As", 0.1151, 0.125, 0.308], ["As", 0.385, 0.375, 0.308], ["As", 0.1151, 0.625, 0.308], ["As", 0.385, 0.875, 0.308], ["As", 0.6151, 0.125, 0.308], ["As", 0.885, 0.375, 0.308], ["As", 0.6151, 0.625, 0.308], ["As", 0.885, 0.875, 0.308], ["Ga", 0.0, 0.0, 0.264], ["In", 0.25, 0.25, 0.264], ["Ga", 0.0, 0.5, 0.264], ["In", 0.25, 0.75, 0.264], ["Ga", 0.5, 0.0, 0.264], ["In", 0.75, 0.25, 0.264], ["Ga", 0.5, 0.5, 0.264], ["In", 0.75, 0.75, 0.264], ["As", 0.1151, 0.375, 0.22], ["As", 0.385, 0.125, 0.22], ["As", 0.1151, 0.875, 0.22], ["As", 0.385, 0.625, 0.22], ["As", 0.6151, 0.375, 0.22], ["As", 0.885, 0.125, 0.22], ["As", 0.6151, 0.875, 0.22], ["As", 0.885, 0.625, 0.22], ["Ga", 0.0, 0.25, 0.176], ["In", 0.25, 0.0, 0.176], ["Ga", 0.0, 0.75, 0.176], ["In", 0.25, 0.5, 0.176], ["Ga", 0.5, 0.25, 0.176], ["In", 0.75, 0.0, 0.176], ["Ga", 0.5, 0.75, 0.176], ["In", 0.75, 0.5, 0.176], ["As", 0.1151, 0.125, 0.132], ["As", 0.385, 0.375, 0.132], ["As", 0.1151, 0.625, 0.132], ["As", 0.385, 0.875, 0.132], ["As", 0.6151, 0.125, 0.132], ["As", 0.885, 0.375, 0.132], ["As", 0.6151, 0.625, 0.132], ["As", 0.885, 0.875, 0.132], ["Ga", 0.0048, 0.007, 0.0854], ["In", 0.2562, 0.2434, 0.0868], ["Ga", 0.0035, 0.5032, 0.0889], ["In", 0.246, 0.7509, 0.0864], ["Ga", 0.5005, 0.0047, 0.0867], ["In", 0.7545, 0.2478, 0.0864], ["Ga", 0.4986, 0.501, 0.0871], ["In", 0.7425, 0.7572, 0.0905], ["As", 0.1344, 0.3868, 0.0469], ["As", 0.3878, 0.1224, 0.0369], ["As", 0.123, 0.8868, 0.0399], ["As", 0.3876, 0.6275, 0.0437], ["As", 0.6233, 0.3805, 0.0421], ["As", 0.9035, 0.1431, 0.0394], ["As", 0.6245, 0.8876, 0.0449], ["As", 0.8851, 0.6397, 0.0509], ["Ga", 0.016, 0.2959, 0.9977], ["In", 0.3026, 0.9512, 0.9929], ["Ga", 0.9716, 0.7836, 0.0048], ["In", 0.2679, 0.4965, 0.9959], ["Ga", 0.5321, 0.2374, 0.999], ["In", 0.7627, 0.013, 0.0014], ["Ga", 0.5129, 0.7536, 0.0036], ["In", 0.7831, 0.4966, 0.0056], ["O", 0.5429, 0.2772, 0.9399], ["O", 0.4433, 0.4901, 0.536], ["O", 0.2805, 0.6269, 0.7421], ["Si", 0.5368, 0.6438, 0.8077], ["O", 0.5923, 0.8598, 0.8474], ["O", 0.8269, 0.7898, 0.8075], ["O", 0.3764, 0.395, 0.4566], ["Si", 0.1302, 0.6847, 0.87], ["Ta", 0.8919, 0.6725, 0.7679], ["O", 0.7486, 0.1799, 0.6427], ["O", 0.1316, 0.6598, 0.8214], ["Ta", 0.1513, 0.6284, 0.5175], ["Ta", 0.1988, 0.0998, 0.7342], ["O", 0.4651, 0.2547, 0.5182], ["Ta", 0.022, 0.3074, 0.7467], ["O", 0.2265, 0.2612, 0.4907], ["O", 0.2173, 0.9106, 0.5605], ["O", 0.8726, 0.0073, 0.7285], ["O", 0.0821, 0.4023, 0.6269], ["O", 0.9391, 0.1078, 0.511], ["O", 0.7041, 0.0517, 0.5355], ["O", 0.522, 0.9671, 0.731], ["Ta", 0.5428, 0.6028, 0.5195], ["Ta", 0.9981, 0.5431, 0.941], ["O", 0.8064, 0.8287, 0.5374], ["O", 0.8553, 0.3994, 0.6466], ["O", 0.0284, 0.6146, 0.8901], ["Ta", 0.8426, 0.9774, 0.5287], ["O", 0.0946, 0.1166, 0.4568], ["Si", 0.7292, 0.4514, 0.6569], ["O", 0.2678, 0.4917, 0.6808], ["O", 0.9091, 0.3414, 0.7828], ["O", 0.7835, 0.276, 0.92], ["O", 0.6038, 0.2002, 0.5832], ["O", 0.2894, 0.9605, 0.8489], ["Si", 0.8558, 0.6674, 0.6425], ["O", 0.8513, 0.4899, 0.5344], ["O", 0.2717, 0.0799, 0.7834], ["O", 0.3629, 0.8871, 0.7766], ["O", 0.855, 0.6921, 0.5954], ["O", 0.4629, 0.7387, 0.5143], ["O", 0.6392, 0.1351, 0.9812], ["O", 0.969, 0.4045, 0.9049], ["O", 0.4382, 0.4158, 0.8873], ["O", 0.862, 0.7744, 0.8935], ["Ta", 0.3288, 0.5093, 0.8616], ["O", 0.3997, 0.8099, 0.5836], ["O", 0.9093, 0.021, 0.6584], ["Si", 0.9774, 0.4546, 0.6546], ["O", 0.2746, 0.3192, 0.5632], ["Si", 0.491, 0.4066, 0.932], ["O", 0.9128, 0.2402, 0.7075], ["O", 0.1765, 0.0802, 0.6254], ["O", 0.4863, 0.5157, 0.7067], ["Ta", 0.2703, 0.1836, 0.593], ["O", 0.3683, 0.9112, 0.4688], ["O", 0.4395, 0.7667, 0.71], ["Ta", 0.3761, 0.6244, 0.6947], ["O", 0.4782, 0.0488, 0.817], ["O", 0.4111, 0.8301, 0.9749], ["Ta", 0.5128, 0.1282, 0.7134], ["O", 0.5255, 0.5306, 0.7801], ["O", 0.8691, 0.5476, 0.804], ["O", 0.8791, 0.8803, 0.9731], ["O", 0.2071, 0.3872, 0.878], ["Ta", 0.1904, 0.3659, 0.6682], ["O", 0.6623, 0.6484, 0.8277], ["O", 0.0086, 0.9878, 0.9026], ["O", 0.7812, 0.0469, 0.9367], ["O", 0.1141, 0.9823, 0.7117], ["O", 0.9686, 0.5897, 0.6516], ["O", 0.2199, 0.486, 0.5125], ["Ta", 0.6203, 0.0256, 0.8453], ["O", 0.4017, 0.1198, 0.5778], ["O", 0.4397, 0.622, 0.8414], ["O", 0.6408, 0.3745, 0.6303], ["Si", 0.3536, 0.9926, 0.8084], ["O", 0.011, 0.6793, 0.9683], ["O", 0.248, 0.6257, 0.8867], ["Si", 0.8704, 0.3207, 0.8864], ["O", 0.7701, 0.3042, 0.4969], ["O", 0.3493, 0.1104, 0.7096], ["Ta", 0.8337, 0.6531, 0.5398], ["Ta", 0.8611, 0.9416, 0.7843], ["O", 0.241, 0.7607, 0.5023], ["O", 0.9351, 0.4249, 0.9829], ["O", 0.8759, 0.935, 0.47], ["Ta", 0.1028, 0.9647, 0.5962], ["Si", 0.6294, 0.2361, 0.6289], ["Ta", 0.5824, 0.4231, 0.7434], ["O", 0.9965, 0.3287, 0.5131], ["O", 0.7674, 0.9429, 0.8703], ["O", 0.6938, 0.4223, 0.7025], ["Si", 0.669, 0.6113, 0.9407], ["O", 0.0922, 0.2501, 0.9522], ["O", 0.7999, 0.5671, 0.9466], ["O", 0.5742, 0.5575, 0.4682], ["Ta", 0.1708, 0.5677, 0.7764], ["O", 0.8009, 0.3832, 0.8514], ["Si", 0.8161, 0.4218, 0.806], ["Ta", 0.6639, 0.1589, 0.921], ["Ta", 0.8735, 0.9206, 0.9152], ["Ta", 0.1718, 0.9763, 0.8884], ["O", 0.1459, 0.1318, 0.5544], ["Ta", 0.0738, 0.1906, 0.5077], ["O", 0.2377, 0.9765, 0.9364], ["O", 0.7221, 0.0146, 0.7985], ["O", 0.5346, 0.755, 0.7776], ["O", 0.7962, 0.6735, 0.4857], ["O", 0.9474, 0.8264, 0.7438], ["O", 0.9723, 0.9943, 0.8122], ["Ta", 0.7199, 0.7715, 0.8596], ["O", 0.6543, 0.7028, 0.9055], ["O", 0.9018, 0.4476, 0.4577], ["O", 0.0717, 0.8751, 0.6399], ["O", 0.2934, 0.2782, 0.6388], ["O", 0.5116, 0.2759, 0.7396], ["O", 0.7927, 0.6399, 0.7315], ["O", 0.4258, 0.6021, 0.6347], ["O", 0.9617, 0.9734, 0.5703], ["O", 0.6672, 0.6202, 0.5515], ["O", 0.5767, 0.1068, 0.4742], ["O", 0.221, 0.6407, 0.5721], ["O", 0.4698, 0.9799, 0.5308], ["O", 0.5678, 0.0408, 0.9017], ["O", 0.1431, 0.4981, 0.9523], ["Si", 0.8742, 0.393, 0.5009], ["O", 0.2853, 0.4862, 0.8096], ["O", 0.1677, 0.2468, 0.7065], ["O", 0.0039, 0.6583, 0.5324], ["O", 0.7419, 0.5872, 0.6498], ["O", 0.6789, 0.1276, 0.717], ["O", 0.0748, 0.1687, 0.7649], ["Ta", 0.3611, 0.8632, 0.53], ["O", 0.1141, 0.6234, 0.4599], ["Ta", 0.971, 0.9015, 0.6906], ["O", 0.0359, 0.4161, 0.6969], ["O", 0.5328, 0.1793, 0.6596], ["O", 0.3979, 0.4154, 0.9666], ["O", 0.9654, 0.2301, 0.87], ["O", 0.5931, 0.4978, 0.9328], ["Ta", 0.3401, 0.3704, 0.5146], ["Si", 0.4691, 0.8459, 0.7491], ["O", 0.1295, 0.4134, 0.7658], ["O", 0.7007, 0.3995, 0.781], ["O", 0.1324, 0.8179, 0.8785], ["O", 0.628, 0.6644, 0.9829], ["Ta", 0.3209, 0.6953, 0.6114], ["O", 0.1711, 0.141, 0.8802], ["O", 0.2603, 0.7249, 0.6602], ["Ta", 0.1043, 0.2775, 0.8972], ["Ta", 0.5433, 0.1257, 0.5376], ["Ta", 0.8199, 0.1266, 0.6905], ["O", 0.8767, 0.7844, 0.6679], ["O", 0.0372, 0.6158, 0.7496], ["O", 0.6842, 0.1684, 0.8622]]}, "structure_after_r2scan": {"lattice_angstrom": [[11.782, 0.0, 0.0], [0.0, 11.782, 0.0], [0.0, 0.0, 33.469]], "sites_fractional": [["Ga", 0.9789, 0.0082, 0.4365], ["In", 0.2537, 0.2557, 0.4298], ["Ga", 0.0003, 0.5203, 0.4332], ["In", 0.2589, 0.7751, 0.4391], ["Ga", 0.4823, 0.9916, 0.4453], ["In", 0.7005, 0.2154, 0.4489], ["Ga", 0.4794, 0.4775, 0.4303], ["In", 0.7838, 0.7776, 0.4427], ["As", 0.1071, 0.3772, 0.3935], ["As", 0.3867, 0.1165, 0.3951], ["As", 0.1034, 0.8758, 0.3971], ["As", 0.3781, 0.6309, 0.396], ["As", 0.6127, 0.3588, 0.3955], ["As", 0.8613, 0.1344, 0.3977], ["As", 0.6109, 0.8696, 0.4031], ["As", 0.8829, 0.6408, 0.3917], ["Ga", 0.9929, 0.2481, 0.352], ["In", 0.2442, 0.996, 0.3523], ["Ga", 0.0023, 0.7515, 0.3493], ["In", 0.2473, 0.5001, 0.3514], ["Ga", 0.4979, 0.245, 0.3503], ["In", 0.7421, 0.9946, 0.3537], ["Ga", 0.5016, 0.7494, 0.3528], ["In", 0.7487, 0.4979, 0.3537], ["As", 0.1151, 0.125, 0.308], ["As", 0.385, 0.375, 0.308], ["As", 0.1151, 0.625, 0.308], ["As", 0.385, 0.875, 0.308], ["As", 0.6151, 0.125, 0.308], ["As", 0.885, 0.375, 0.308], ["As", 0.6151, 0.625, 0.308], ["As", 0.885, 0.875, 0.308], ["Ga", 0.0, 0.0, 0.264], ["In", 0.25, 0.25, 0.264], ["Ga", 0.0, 0.5, 0.264], ["In", 0.25, 0.75, 0.264], ["Ga", 0.5, 0.0, 0.264], ["In", 0.75, 0.25, 0.264], ["Ga", 0.5, 0.5, 0.264], ["In", 0.75, 0.75, 0.264], ["As", 0.1151, 0.375, 0.22], ["As", 0.385, 0.125, 0.22], ["As", 0.1151, 0.875, 0.22], ["As", 0.385, 0.625, 0.22], ["As", 0.6151, 0.375, 0.22], ["As", 0.885, 0.125, 0.22], ["As", 0.6151, 0.875, 0.22], ["As", 0.885, 0.625, 0.22], ["Ga", 0.0, 0.25, 0.176], ["In", 0.25, 0.0, 0.176], ["Ga", 0.0, 0.75, 0.176], ["In", 0.25, 0.5, 0.176], ["Ga", 0.5, 0.25, 0.176], ["In", 0.75, 0.0, 0.176], ["Ga", 0.5, 0.75, 0.176], ["In", 0.75, 0.5, 0.176], ["As", 0.1151, 0.125, 0.132], ["As", 0.385, 0.375, 0.132], ["As", 0.1151, 0.625, 0.132], ["As", 0.385, 0.875, 0.132], ["As", 0.6151, 0.125, 0.132], ["As", 0.885, 0.375, 0.132], ["As", 0.6151, 0.625, 0.132], ["As", 0.885, 0.875, 0.132], ["Ga", 0.0058, 0.0034, 0.0857], ["In", 0.258, 0.2406, 0.087], ["Ga", 0.0048, 0.5, 0.0895], ["In", 0.2474, 0.7487, 0.0865], ["Ga", 0.5004, 0.0018, 0.0867], ["In", 0.7554, 0.2454, 0.0865], ["Ga", 0.4997, 0.4977, 0.0872], ["In", 0.7444, 0.7545, 0.0909], ["As", 0.1317, 0.3813, 0.0478], ["As", 0.3836, 0.1138, 0.0374], ["As", 0.1183, 0.8781, 0.0398], ["As", 0.3852, 0.6206, 0.0441], ["As", 0.6187, 0.3721, 0.0423], ["As", 0.9033, 0.1369, 0.0401], ["As", 0.6221, 0.8805, 0.0456], ["As", 0.882, 0.6291, 0.0518], ["Ga", 0.0133, 0.2871, 0.9989], ["In", 0.2966, 0.9407, 0.9936], ["Ga", 0.9664, 0.7682, 0.0059], ["In", 0.2654, 0.4865, 0.9969], ["Ga", 0.5281, 0.2254, 0.0001], ["In", 0.7618, 0.0041, 0.0034], ["Ga", 0.5109, 0.746, 0.0051], ["In", 0.7783, 0.4865, 0.0064], ["O", 0.5365, 0.2602, 0.9411], ["O", 0.4453, 0.4726, 0.537], ["O", 0.2711, 0.6023, 0.7416], ["Si", 0.5333, 0.6157, 0.8085], ["O", 0.5875, 0.8399, 0.8472], ["O", 0.8231, 0.7651, 0.8088], ["O", 0.3764, 0.3842, 0.4575], ["Si", 0.1239, 0.6636, 0.8681], ["Ta", 0.8829, 0.6466, 0.7681], ["O", 0.7444, 0.1568, 0.6435], ["O", 0.1209, 0.6355, 0.82], ["Ta", 0.1488, 0.6152, 0.5165], ["Ta", 0.1956, 0.0718, 0.734], ["O", 0.461, 0.2387, 0.5194], ["Ta", 0.0165, 0.2781, 0.7472], ["O", 0.2257, 0.2485, 0.4912], ["O", 0.2131, 0.8924, 0.562], ["O", 0.8755, 0.9828, 0.7297], ["O", 0.0764, 0.3735, 0.6272], ["O", 0.9386, 0.0915, 0.5111], ["O", 0.7022, 0.0324, 0.5349], ["O", 0.5152, 0.9388, 0.7323], ["Ta", 0.5413, 0.5876, 0.5201], ["Ta", 0.994, 0.5288, 0.9411], ["O", 0.8127, 0.8119, 0.5376], ["O", 0.8486, 0.3719, 0.6467], ["O", 0.0218, 0.597, 0.8897], ["Ta", 0.8418, 0.9623, 0.528], ["O", 0.0941, 0.1028, 0.4563], ["Si", 0.7235, 0.426, 0.6567], ["O", 0.2622, 0.4649, 0.6816], ["O", 0.9091, 0.3108, 0.786], ["O", 0.7726, 0.2626, 0.9222], ["O", 0.6015, 0.1752, 0.5835], ["O", 0.2886, 0.9456, 0.8503], ["Si", 0.8522, 0.6411, 0.6426], ["O", 0.8497, 0.4736, 0.5349], ["O", 0.2706, 0.0552, 0.783], ["O", 0.3613, 0.8593, 0.78], ["O", 0.8513, 0.671, 0.5962], ["O", 0.4557, 0.7214, 0.5174], ["O", 0.6357, 0.1225, 0.9832], ["O", 0.9598, 0.3874, 0.9065], ["O", 0.4278, 0.3948, 0.8891], ["O", 0.8535, 0.7532, 0.896], ["Ta", 0.3202, 0.4859, 0.8612], ["O", 0.3959, 0.7993, 0.5864], ["O", 0.901, 0.9917, 0.659], ["Si", 0.9717, 0.4255, 0.6545], ["O", 0.2732, 0.3049, 0.5641], ["Si", 0.4826, 0.3885, 0.9334], ["O", 0.9017, 0.2143, 0.7098], ["O", 0.1644, 0.0664, 0.6251], ["O", 0.4791, 0.4906, 0.7091], ["Ta", 0.2651, 0.1669, 0.5917], ["O", 0.3671, 0.9006, 0.4703], ["O", 0.431, 0.7399, 0.7115], ["Ta", 0.3695, 0.5987, 0.6944], ["O", 0.4767, 0.0288, 0.8169], ["O", 0.4095, 0.8238, 0.9766], ["Ta", 0.508, 0.1002, 0.7132], ["O", 0.5271, 0.4985, 0.7826], ["O", 0.8623, 0.5198, 0.8035], ["O", 0.8712, 0.8655, 0.9758], ["O", 0.197, 0.3673, 0.8784], ["Ta", 0.1854, 0.3386, 0.6685], ["O", 0.6571, 0.6245, 0.8298], ["O", 0.0033, 0.9618, 0.9054], ["O", 0.7738, 0.0295, 0.9384], ["O", 0.1117, 0.9522, 0.7126], ["O", 0.963, 0.561, 0.652], ["O", 0.2212, 0.4738, 0.5134], ["Ta", 0.6186, 0.0054, 0.8458], ["O", 0.3963, 0.1017, 0.5775], ["O", 0.4341, 0.5956, 0.8415], ["O", 0.6334, 0.3495, 0.631], ["Si", 0.3525, 0.9703, 0.8091], ["O", 0.0029, 0.6658, 0.9681], ["O", 0.2411, 0.6044, 0.8854], ["Si", 0.8607, 0.3033, 0.8882], ["O", 0.7662, 0.289, 0.4984], ["O", 0.3453, 0.082, 0.7088], ["Ta", 0.8331, 0.6368, 0.5397], ["Ta", 0.8625, 0.9165, 0.7851], ["O", 0.2366, 0.7501, 0.5018], ["O", 0.9317, 0.4154, 0.9846], ["O", 0.875, 0.9212, 0.4697], ["Ta", 0.0971, 0.9469, 0.5967], ["Si", 0.625, 0.2108, 0.629], ["Ta", 0.5784, 0.3948, 0.7436], ["O", 0.9932, 0.3137, 0.5123], ["O", 0.7583, 0.9207, 0.8731], ["O", 0.6886, 0.3979, 0.7025], ["Si", 0.6589, 0.596, 0.9419], ["O", 0.0879, 0.2363, 0.9537], ["O", 0.7897, 0.5516, 0.9475], ["O", 0.5709, 0.5483, 0.4684], ["Ta", 0.1615, 0.5415, 0.7753], ["O", 0.7924, 0.3634, 0.8523], ["Si", 0.8121, 0.3927, 0.8061], ["Ta", 0.6576, 0.1404, 0.9223], ["Ta", 0.8662, 0.8995, 0.9176], ["Ta", 0.1657, 0.9548, 0.8882], ["O", 0.1444, 0.1155, 0.5529], ["Ta", 0.0722, 0.1765, 0.5068], ["O", 0.2304, 0.9509, 0.9363], ["O", 0.724, 0.9897, 0.7999], ["O", 0.5302, 0.725, 0.7779], ["O", 0.7952, 0.6584, 0.4857], ["O", 0.942, 0.799, 0.7448], ["O", 0.9734, 0.9648, 0.8145], ["Ta", 0.714, 0.7506, 0.8607], ["O", 0.6434, 0.6871, 0.9066], ["O", 0.8939, 0.4334, 0.4575], ["O", 0.0676, 0.8548, 0.6406], ["O", 0.2905, 0.2538, 0.6396], ["O", 0.5093, 0.2451, 0.7403], ["O", 0.7783, 0.6163, 0.7334], ["O", 0.4214, 0.5834, 0.6358], ["O", 0.9564, 0.9621, 0.5717], ["O", 0.6665, 0.6068, 0.5516], ["O", 0.5741, 0.0946, 0.4752], ["O", 0.2213, 0.6276, 0.5718], ["O", 0.4695, 0.9612, 0.5318], ["O", 0.5593, 0.0261, 0.9015], ["O", 0.139, 0.4871, 0.9533], ["Si", 0.8709, 0.3777, 0.5007], ["O", 0.2761, 0.4627, 0.8093], ["O", 0.1632, 0.2204, 0.7075], ["O", 0.0033, 0.6422, 0.5345], ["O", 0.7375, 0.5619, 0.6501], ["O", 0.6738, 0.091, 0.7168], ["O", 0.071, 0.1396, 0.7653], ["Ta", 0.3571, 0.8469, 0.5315], ["O", 0.1057, 0.6074, 0.4612], ["Ta", 0.9678, 0.8749, 0.6908], ["O", 0.0282, 0.3861, 0.6971], ["O", 0.5294, 0.1541, 0.6599], ["O", 0.3929, 0.3967, 0.9694], ["O", 0.9537, 0.2093, 0.8732], ["O", 0.5812, 0.4833, 0.9349], ["Ta", 0.3394, 0.3572, 0.515], ["Si", 0.4639, 0.8184, 0.7504], ["O", 0.1226, 0.3861, 0.766], ["O", 0.6994, 0.3657, 0.7802], ["O", 0.1283, 0.7971, 0.8759], ["O", 0.6217, 0.6518, 0.9843], ["Ta", 0.318, 0.6797, 0.6118], ["O", 0.1607, 0.1203, 0.8824], ["O", 0.2539, 0.7015, 0.6608], ["Ta", 0.095, 0.258, 0.8984], ["Ta", 0.54, 0.1075, 0.5368], ["Ta", 0.814, 0.0988, 0.6908], ["O", 0.8738, 0.7554, 0.6696], ["O", 0.0263, 0.5871, 0.7488], ["O", 0.6885, 0.1444, 0.8637]]}, "definitions": "The barrier for holes is the channel's valence edge less the insulator's, and that for electrons is the insulator's conduction edge less the channel's. By our own rule, the glass's valence edge passes over one filled level for every 20 anions, which in oxides usually puts it 0.2 to 0.7 eV under the highest, and with nitrogen can put it further. Its conduction edge passes over up to as many empty levels that are spread over fewer than ten atoms.", "run_times": ["r²SCAN and HSE06 on the channel's crystal in our DFT code (8 atoms): 279 s on 16 vCPUs (AMD EPYC).", "melt, quench and vibrations of the glass with PET-MAD, 6 runs (104 atoms): 1,249 to 1,874 s each on 4 vCPUs (AMD EPYC, Intel Xeon).", "r²SCAN relaxation of the glass in our DFT code, 6 runs (104 atoms): 142 to 403 s each on 16 vCPUs (AMD EPYC, Intel Xeon).", "levels of the glass in our DFT code, once with HSE06 and twice with dielectric-dependent PBE0, 6 runs (104 atoms): 232 to 567 s each on 16 vCPUs (AMD EPYC, Intel Xeon).", "melt and quench of the insulator on the channel with PET-MAD, 10 runs (244 atoms): 853 to 1,326 s each on 16 vCPUs (AMD EPYC, Intel Xeon).", "r²SCAN relaxation of the stack in our DFT code, 10 runs (244 atoms): 240 to 508 s each on 16 vCPUs (AMD EPYC, Intel Xeon)."]}